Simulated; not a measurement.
{"formula": "Li2PbSnCl8", "space_group": "P-1", "property": "spin–orbit splittings at the band edges", "method": {"name": "r²SCAN with spin–orbit coupling", "program": "dft", "known_error": "In our tests on 11 semiconductors with no atom heavier than tellurium, r²SCAN's split-off energies were typically 5% under the measured ones (in Carrier and Wei, arXiv:cond-mat/0403409), while its gaps are usually too narrow, and its spin splittings have had only one test against measurement (Sakano et al., arXiv:1205.3005)."}, "notes": ["The bands, and so the gap, were made self-consistent with spin–orbit coupling, with no atom moved.", "The crystal has an inversion, which with time reversal keeps every level twofold, so no band's spins are split.", "Coordinates of k are in the reciprocal axes of the conventional cell.", "The remaining notes are on the crystal's structure and ground state.", "Without spin–orbit coupling, the gap in r²SCAN+rVV10 of a halide of Tl or Pb is typically about 10% too narrow."], "structure": {"cell": {"a": 6.233, "b": 6.412, "c": 8.222, "alpha": 69.7, "beta": 90.24, "gamma": 79.47}, "sites": [["Li", "2i", 0.468, 0.3359, 0.1865], ["Pb", "1a", 0, 0, 0], ["Sn", "1b", 0, 0, 0.5], ["Cl", "2i", 0.0903, 0.2707, 0.2145], ["Cl", "2i", 0.1405, 0.2166, 0.6534], ["Cl", "2i", 0.3556, 0.762, 0.531], ["Cl", "2i", 0.4264, 0.73, 0.0665]], "relaxed_in": "r²SCAN+rVV10", "starting_structure": "a calculated one from the Alexandria database"}, "values": {"r²SCAN_gap_without_the_coupling_eV": 2.82, "r²SCAN_gap_with_the_coupling_eV": 2.8, "valence_top_at": "near k = (−0.1, 0.19, 0.46)", "conduction_bottom_at": "zone-boundary point k = (0.5, 0.5, 0.5)", "valence_spin_splitting_meV": 0, "valence_spin_splitting_coefficient_α_eV_Å": 0, "conduction_spin_splitting_meV": 0, "conduction_spin_splitting_coefficient_α_eV_Å": 0}, "ground_state": {"method": "r²SCAN+rVV10", "program": "dft", "energy_above_hull_meV_per_atom": 64, "magnetic_order": "none"}, "notes_on_the_results": {"notes": ["Without the coupling, neither edge is a threefold level that lies clear of the other bands, so no split-off energy is given."]}, "run_times": {"this_property": ["r²SCAN single point (12 atoms, 40 k-points): 11 s on 4 vCPUs (Intel Xeon).", "r²SCAN single point (12 atoms, 144 k-points): 10 s on 16 vCPUs (Intel Xeon).", "r²SCAN single point with band energies, 3 runs (12 atoms, 40 k-points): from 7 s (bands at 82 k-points) to 10 s (bands at 101 k-points) on 16 vCPUs (Intel Xeon), summing to 25 s.", "r²SCAN single point with band energies (12 atoms, 40 k-points, bands at 15 k-points): 22 s on 4 vCPUs (Intel Xeon).", "r²SCAN+SOC single point with band energies (12 atoms, 40 k-points, with a search for the band edges over many further k-points): 14 s on 16 vCPUs (Intel Xeon).", "Together these used 15 vCPU-minutes."]}}